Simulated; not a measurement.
{"material": "amorphous Co₇₂Si₁₈Ta₁₀", "nominal_atomic_percent": {"Co": 72.0, "Si": 18.0, "Ta": 10.0}, "how_its_cells_were_made": "The learned potential PET-OMat-S 1.0 cooled 4 melts of about 100 atoms (starting temperature 2000 to 2200 K) at 21 to 71 K/ps, with its pressure corrected to DFT's, to 45% of their starting temperature, and then to 300 K in a few ps. VASP, in r²SCAN at one k-point, with collinear spin from a ferromagnetic start, then relaxed each glass's atoms and volume at 0 K. So fast a quench leaves more disorder than a real glass has, and the composition may really crystallise or unmix.", "cell": "Number 4 of 4. One cell's values scatter about the glass's.", "atoms_in_the_cell": {"Co": 72, "Si": 18, "Ta": 10}, "structure": {"method": "A learned potential's quench, relaxed in r²SCAN by VASP.", "cubic_cell_side_angstrom": 10.499, "positions_angstrom": {"Co": [[8.57, 0.0, 3.15], [10.17, 9.89, 1.21], [7.41, 7.52, 9.85], [0.22, 0.77, 4.01], [8.89, 1.84, 8.38], [3.12, 2.03, 1.21], [0.1, 10.18, 8.13], [6.82, 1.06, 9.18], [10.13, 1.37, 10.28], [4.3, 7.35, 7.09], [10.01, 3.39, 6.57], [1.31, 7.6, 1.61], [3.06, 8.62, 0.06], [1.68, 4.5, 5.23], [5.7, 4.14, 6.68], [7.85, 0.1, 7.12], [6.28, 9.13, 8.14], [8.18, 2.73, 0.06], [2.76, 0.76, 7.58], [7.88, 8.81, 1.55], [4.24, 9.54, 3.24], [9.1, 9.69, 5.44], [9.87, 7.44, 5.51], [5.66, 7.56, 3.78], [6.26, 6.33, 8.15], [3.78, 6.19, 4.6], [5.72, 5.91, 10.48], [0.76, 1.85, 8.08], [10.02, 5.24, 4.9], [3.88, 2.39, 9.25], [4.32, 10.43, 9.23], [7.96, 8.37, 3.83], [9.45, 2.1, 2.3], [1.99, 3.8, 7.79], [9.81, 6.36, 2.76], [3.45, 8.58, 5.17], [7.84, 4.04, 5.46], [3.44, 6.38, 0.53], [0.73, 3.43, 1.32], [7.98, 0.66, 0.93], [2.22, 2.38, 3.45], [0.44, 5.59, 7.14], [6.17, 9.68, 10.49], [9.79, 6.75, 9.1], [1.94, 0.19, 9.96], [6.68, 4.11, 1.3], [8.5, 1.76, 4.85], [2.46, 8.97, 8.11], [8.03, 5.25, 9.93], [8.56, 4.14, 3.29], [4.22, 5.01, 8.72], [6.13, 4.71, 3.94], [6.87, 8.17, 5.98], [5.35, 8.01, 1.37], [1.36, 6.61, 3.99], [1.07, 9.53, 5.87], [5.44, 1.16, 7.31], [5.62, 1.78, 0.65], [4.83, 5.72, 2.31], [5.82, 2.39, 4.99], [6.24, 10.22, 2.34], [8.51, 8.25, 7.53], [4.67, 3.38, 2.66], [7.91, 6.25, 4.55], [0.56, 5.78, 0.47], [2.1, 9.89, 1.94], [2.36, 4.44, 10.24], [3.9, 0.87, 5.35], [1.74, 2.09, 5.81], [1.96, 7.13, 6.13], [3.79, 3.64, 4.81], [0.75, 8.61, 9.94]], "Si": [[1.68, 2.42, 9.99], [2.29, 10.41, 4.15], [0.04, 3.09, 4.18], [5.88, 6.16, 5.78], [9.22, 4.47, 1.21], [3.27, 7.56, 2.73], [0.31, 7.99, 7.54], [7.33, 2.35, 6.81], [10.15, 1.05, 6.29], [4.46, 3.97, 0.47], [3.9, 2.77, 6.95], [4.15, 10.44, 1.04], [0.98, 1.24, 1.69], [4.75, 7.72, 9.35], [4.43, 9.67, 6.91], [9.56, 7.56, 0.73], [3.4, 5.26, 6.64], [4.48, 1.28, 3.2]], "Ta": [[0.06, 8.77, 3.42], [8.44, 5.67, 7.22], [7.31, 6.37, 1.99], [6.39, 3.64, 9.06], [6.37, 10.43, 4.9], [10.2, 4.07, 9.16], [6.99, 2.14, 2.82], [8.67, 9.66, 9.57], [2.06, 6.47, 8.85], [2.35, 4.86, 2.44]]}}, "density": {"method": "The volume that VASP's r²SCAN gave after the learned potential's quench.", "known_error": "Against 31 measured amorphous metals it was 3% high on average, and its root-mean-square error in a change was 9%.", "g_per_cm3": 9.41}}